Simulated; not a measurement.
{"formula": "KNd2CuS4", "space_group": "Cmcm", "property": "orbital make-up of the electronic states", "method": {"name": "r²SCAN, with Löwdin's projections of the states", "program": "our DFT code", "known_error": "In our tests on 61 crystals, our DFT code and VASP agreed within 0.05 eV on a centre and 1 point on a share nine times in ten, but another choice of orbitals often changes a share by 10 to 60% of itself, and typically moves a centre by 0.1 eV, or by 0.3 for an early metal's d and 0.7 for a metal's p."}, "notes": ["Our DFT code projects the states on free atoms' orbitals, made orthogonal by Löwdin's method, and our own script averages over energy, so counts and shares are approximate.", "A shell's centre is the mean energy of the middle 80% of its filled states, over all its element's atoms, and its marks are the means around their 10% and 90% points. Its count includes its share of the bonds, so a formally empty shell has one too.", "Energies are from the valence-band top, and states are counted down to −12 eV, or −17 for K 3p, Nd 5d and S 3p. A shell may have gaps between its marks, so its centre is a mean and needn't be a level. Weight in a distant band can pull a mark far out, and the centre too.", "The shares of the highest filled and the lowest empty state are means over any states that are degenerate with them. Those within 0.3 eV can differ, since a flatter band nearby can outweigh that state.", "The rest of the states lies in shells that aren't named, such as most elements' outer s, or in no orbital, as between the atoms. Most metals' empty p shells aren't projected on, so their neighbours' counts and shares take in part of that weight.", "The d shell of Nd is wide enough to take in part of the neighbours' states, so its weight in the filled states can be too high.", "The remaining notes are on the crystal's structure and ground state.", "Nd is calculated as trivalent, with its 4f electrons held in the core, so their moment and levels are left out. Its PAW file is pslibrary's, regenerated with an added f projector that was set by agreement with VASP.", "r²SCAN puts Cu's and Ag's filled d levels too high, so such a compound's gap is typically 0.6 to 1.1 eV too narrow, and can close."], "structure": {"cell": {"a": 4.067, "b": 13.876, "c": 14.003}, "sites": [["K", "4c", 0, 0.1068, 0.25], ["Nd", "8f", 0, 0.3652, 0.0622], ["Cu", "4c", 0, 0.8371, 0.25], ["S", "4a", 0, 0, 0], ["S", "4c", 0, 0.4294, 0.25], ["S", "8f", 0, 0.2634, 0.6159]], "relaxed_in": "r²SCAN", "starting_structure": "a measured one from the Crystallography Open Database"}, "values": {"filled_shells": {"K 3p": {"electrons_per_atom": 6.0, "centre_eV": -13.57, "lower_mark_eV": -13.7, "upper_mark_eV": -13.3}, "Nd 5d": {"electrons_per_atom": 1.9, "centre_eV": null, "lower_mark_eV": null, "upper_mark_eV": -1.3}, "Cu 3d": {"electrons_per_atom": 9.7, "centre_eV": -1.65, "lower_mark_eV": -3.3, "upper_mark_eV": -0.5}, "S 3p": {"electrons_per_atom": 4.9, "centre_eV": -2.69, "lower_mark_eV": -4.0, "upper_mark_eV": -0.9}}, "shares_within_0.3_eV_of_the_valence_band_top_percent": {"Cu 3d": 47, "S 3p": 47, "Nd 5d": 3, "the rest": 3}, "shares_within_0.3_eV_of_the_conduction_band_bottom_percent": {"Nd 5d": 79, "S 3p": 12, "Cu 3d": 2, "the rest": 7}, "shares_of_the_highest_filled_state_percent": {"S 3p": 49, "Cu 3d": 47, "Nd 5d": 2, "the rest": 2}, "shares_of_the_lowest_empty_state_percent": {"Nd 5d": 79, "S 3p": 10, "Cu 3d": 3, "the rest": 8}}, "ground_state": {"method": "r²SCAN", "program": "our DFT code", "energy_above_hull_meV_per_atom": 0, "magnetic_order_without_4f_moments": "none"}, "notes_on_the_results": {"notes": ["Part of Nd 5d lies far down, among the s bands, which pull its lower mark down to −11.3 eV, and can pull its centre too, which comes out at −3.68 eV, so neither is given as a value.", "The highest energy at which K 3p holds most of the states is −13.44 eV, and the next band begins 0.35 eV above that."]}, "run_times": {"this_property": ["Our DFT code, r²SCAN single point with density of states (16 atoms, 147 k-points, 784-point k-mesh for the density of states): 47 s on 16 vCPUs (AMD EPYC)."]}}